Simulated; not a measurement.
{"formula": "NiIn3", "space_group": "Cmcm", "property": "Bader charges", "method": {"name": "r²SCAN, with Bader's analysis of the density", "program": "our DFT code", "known_error": "In our tests on over 100 crystals, our DFT code's and VASP's mean charges of an element differed by 0.01 e in the median, and by about 0.3 e at most, in perchlorates, where our DFT code's match a calculation with all the electrons."}, "notes": ["Sites are numbered by element in the order of the structure's list, and are given only where an element's atoms differ by 0.05 e or more.", "A Bader charge is not an oxidation state: in a salt it's usually smaller, and in an alloy it also counts how the atoms share the space.", "Our own script averages the atoms' charges, and gives any maximum of the density on a bond between two like atoms of a non-metal or metalloid to those atoms.", "Electrons between the atoms, as in an electride, count as an atom's unless the density has a maximum there."], "caution": "The crystal's structure or ground state is in some doubt; see the notes after the results.", "values": {"mean_charges_e": {"Ni": -0.56, "In": 0.19}, "charges_of_unlike_sites_e": {"In1": 0.3, "In2": 0.13}, "mean_basin_volumes_Å3": {"Ni": 16.0, "In": 21.4}}, "structure": {"cell": {"a": 4.006, "b": 9.605, "c": 8.327}, "sites": [["Ni", "4c", 0, 0.2227, 0.25], ["In", "4c", 0, 0.9389, 0.25], ["In", "8f", 0, 0.3545, 0.5512]], "relaxed_in": "r²SCAN", "starting_structure": "a calculated one from the Alexandria database"}, "ground_state": {"method": "r²SCAN", "program": "our DFT code", "energy_above_hull_meV_per_atom": 70, "magnetic_order": "none"}, "notes_on_the_results": {"notes": ["The remaining notes are on the crystal's structure and ground state.", "The crystal's relaxation began in space group P2_1/m with 8 atoms in the primitive cell, and ended within 0.03 Å of the higher symmetry of space group Cmcm.", "Another structure of this formula, one built by analogy with a form of NiAl₃, in space group Pnma, lies 18 meV per atom below the crystal."]}, "run_times": {"this_property": ["Our DFT code, r²SCAN single point with Bader charges (8 atoms, 560 k-points): 15 s on 16 vCPUs (Intel Xeon)."]}}